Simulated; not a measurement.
{"formula": "Mg2RhZn", "space_group": "Cmcm", "property": "orbital make-up of the electronic states", "method": {"name": "r²SCAN, with Löwdin's projections of the states", "program": "our DFT code", "known_error": "In our tests on 61 crystals, our DFT code and VASP agreed within 0.05 eV on a centre and 1 point on a share nine times in ten, but another choice of orbitals often changes a share by 10 to 60% of itself, and typically moves a centre by 0.1 eV, or by 0.3 for an early metal's d and 0.7 for a metal's p."}, "notes": ["Our DFT code projects the states on free atoms' orbitals, made orthogonal by Löwdin's method, and our own script averages over energy, so counts and shares are approximate.", "A shell's centre is the mean energy of the middle 80% of its filled states, over all its element's atoms, and its marks are the means around their 10% and 90% points. Its count includes its share of the bonds, so a formally empty shell has one too.", "In our tests against measurement (in arXiv:1505.05245 and arXiv:2007.11150), r²SCAN put the d states of Zn and Cd 1.6 to 3.2 eV too high.", "Energies are from the Fermi level, and states are counted down to −12 eV, or −17 for Zn 3d. A shell may have gaps between its marks, so its centre is a mean and needn't be a level. Weight in a distant band can pull a mark far out, and the centre too.", "Densities of states are of both spins, and are converged to about 5%, except beside narrow peaks and in dips. Those at the Fermi level are averaged over about 0.1 eV, so beside a steep edge they take in its tail."], "caution": "Some of these results are doubtful; see the notes after them.", "values": {"filled_shells": {"Rh 4d": {"electrons_per_atom": 9.0, "centre_eV": -2.27, "lower_mark_eV": -3.5, "upper_mark_eV": -1.4}, "Zn 3d": {"electrons_per_atom": 10.0, "centre_eV": -7.6, "lower_mark_eV": -8.1, "upper_mark_eV": -7.2}}, "states_at_the_fermi_level_per_eV_per_atom": 0.33, "mean_states_per_eV_per_atom_in_ranges_from_the_fermi_level": {"−1.5 to 0 eV": 0.39, "−0.3 to 0 eV": 0.35, "0 to 0.3 eV": 0.38, "0 to 1.5 eV": 0.34}, "shares_at_the_fermi_level_percent": {"Rh 4d": 20, "the rest": 80}, "states_at_the_fermi_level_per_eV_per_atom_of_its_element": {"Rh 4d": 0.26, "Zn 3d": 0.005}}, "structure": {"cell": {"a": 8.041, "b": 6.764, "c": 4.872}, "sites": [["Mg", "8g", 0.1827, 0.3477, 0.25], ["Rh", "4c", 0, 0.6769, 0.25], ["Zn", "4a", 0, 0, 0]], "relaxed_in": "r²SCAN", "starting_structure": "a calculated one from the Open Quantum Materials Database"}, "ground_state": {"method": "r²SCAN", "program": "our DFT code", "energy_above_hull_meV_per_atom": 0, "magnetic_order": "none"}, "notes_on_the_results": {"notes": ["Within 1.5 eV of the Fermi level the density of states, per eV and atom and averaged over about 0.1 eV, is highest (0.66) at the lower end of that range. Within 1.5 eV of the Fermi level it is lowest (0.23) at +1.10 eV.", "The rest of the states lies in shells that aren't named, such as most elements' outer s, or in no orbital, as between the atoms. At the Fermi level it is so large that the named shells are a poor description. Most metals' empty p shells aren't projected on, so their neighbours' counts and shares take in part of that weight."]}, "run_times": {"this_property": ["Our DFT code, r²SCAN single point with density of states (8 atoms, 7×7×7 k-mesh, 2,366-point k-mesh for the density of states): 18 s on 16 vCPUs (AMD EPYC)."]}}